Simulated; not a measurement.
{"formula": "Sr2FeAs2O6", "space_group": "C2/m", "property": "magnetic ordering temperature, exchange couplings and magnons", "method": {"name": "r²SCAN+U (U = 2.5 eV on Fe) fit to collinear orders' energies, with a classical Monte Carlo", "program": "The DFT code and UppASD 6.0.2", "known_error": "On oxides and fluorides with a U it was mostly too low, and came within a quarter of the measured ordering temperature for 7 of 9 in our first test but only 1 of 11 in a second, where it gave 0.1 to 2 times the measured one, and it was far too high for a ferromagnetic iodide."}, "notes": ["These values belong to the calculated collinear order, which may well not be the real one, and another order would have others.", "The couplings are from the energies of collinear orders, with the relaxed crystal held. 10 runs were made, in cells of up to 22 atoms. The k-meshes have 30 to 36 points.", "The model leaves out anisotropy, which can hold a collinear order against a small gain.", "The Curie–Weiss temperature is much rougher than an ordering temperature, and can have the wrong sign where couplings compete.", "A coupling's neighbours are the number of such pairs that an atom of its first site has, on average.", "With the same couplings, quantum spins S would have mean-field and Curie–Weiss temperatures (S + 1)/S times as large as these classical ones.", "With a U the couplings and magnons may still be too strong. Classical spins order too low, which can hide that in the temperature.", "The remaining notes are on the crystal's structure and ground state.", "In our tests on oxides, the gap in r²SCAN with a U missed measured ones by 0.5 eV on average, and was about as often too wide as too narrow.", "r²SCAN+U can choose the wrong magnetic order, or give one to a crystal that really has none."], "caution": "Some of these results are doubtful; see the notes after them.", "structure": {"cell": {"a": 8.45, "b": 5.856, "c": 6.767, "beta": 110.25}, "sites": [["Sr", "4i", 0.207, 0, 0.6463], ["Fe", "2a", 0, 0, 0], ["As", "4i", 0.396, 0, 0.2651], ["O", "4i", 0.2458, 0, 0.0159], ["O", "8j", 0.0302, 0.2603, 0.271]], "relaxed_in": "r²SCAN+U (U = 2.5 eV on Fe)", "starting_structure": "a calculated one from the Alexandria database"}, "values": {"curie_temperature_K": null, "mean_field_temperature_K": null, "curie_weiss_temperature_K": 2.8, "model_keeps_the_order": false, "magnon_bandwidth_meV": null, "mean_spins_with_what_they_induce_μB": {"Fe": 4.0}, "chief_couplings": [{"pair": "Fe–Fe", "distance_Å": 5.14, "neighbours": 4, "J_meV": 0.26}, {"pair": "Fe–Fe", "distance_Å": 5.86, "neighbours": 2, "J_meV": -0.07}, {"pair": "Fe–Fe", "distance_Å": 6.77, "neighbours": 2, "J_meV": 0.04}, {"pair": "Fe–Fe", "distance_Å": 7.24, "neighbours": 4, "J_meV": 0.01}, {"pair": "Fe–Fe", "distance_Å": 8.81, "neighbours": 2, "J_meV": -0.14}]}, "ground_state": {"method": "r²SCAN+U", "program": "dft", "energy_above_hull_meV_per_atom": 157, "magnetic_order": "ferromagnetic", "kind_of_order_is_decided_in_this_method": false}, "notes_on_the_results": {"notes": ["They are fitted to E = −Σ J e·e over pairs of unit vectors, so a positive J favours parallel spins. There are 5 couplings, out to 8.8 Å, which take in those of longer bonds. The fit has no separate term for one bond within that reach, at 8.45 Å, so its coupling is either missing or taken in by others. They have as many terms as there are energies, so nothing tests the fit. One of the orders lies 0.17 meV per spin below the calculated order.", "All of one atom's couplings add up to: Fe +0.72 meV.", "Cooled in UppASD, the model ends in another collinear order, 0.17 meV per spin below this order. That gain is 31.3% of the cooled state's energy. In that state the Fe–Fe pairs at 6.77 Å that are parallel in this order have a mean cosine of −1.00, and the Fe–Fe pairs at 8.81 Å that are parallel in this order have a mean cosine of −1.00.", "In a classical Monte Carlo (UppASD) the cooled state orders at 2.4 K, against 4.1 K in mean field. Since that state isn't the collinear order that was calculated, neither of its temperatures is given as a value.", "The remaining notes are on the crystal's structure and ground state.", "The magnetic order is undecided, since the lowest states are too close to rank with confidence.", "The gap depends on the order: in r²SCAN+U and on the same k-points, another state, with opposed spins and no net moment, has a gap that is 0.14 eV wider."]}, "run_times": {"this_property": ["r²SCAN+U single point, 6 runs (22 atoms, 36 k-points, spin-polarised): 22 to 29 s each on 4 vCPUs (AMD EPYC), summing to 2.5 min.", "r²SCAN+U single point, 4 runs (22 atoms, spin-polarised): from 10 s (30 k-points) to 14 s (36 k-points) on 16 vCPUs (AMD EPYC), summing to 47 s.", "UppASD, classical Heisenberg Monte Carlo temperature scan with the model's ground state (1 spin and 7 couplings per cell, supercells of some thousands of spins): 27 s on 16 vCPUs (AMD EPYC).", "Together these used 30 vCPU-minutes."]}}